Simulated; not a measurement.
{"property": "XPS core-level shifts at a defect", "host": "SiGe, ordered as zinc blende (the real alloy is random)", "formula": "SiGe", "space_group": "F-43m", "defect": "Sb on a site of Si next to an interstitial F", "symbol": "Sb_Si–F_i(0)", "charge": 0, "series": ["Core-level shifts of Sb in SiGe, ordered as zinc blende (the real alloy is random)", "Core-level shifts of F in SiGe, ordered as zinc blende (the real alloy is random)", "Core-level shifts of the host's atoms around a guest on a site of Si next to an interstitial F in SiGe, ordered as zinc blende (the real alloy is random)"], "method": "Every value is calculated by DFT, and not measured, in the plane-wave PAW program VASP 6.6.1. The cell has 216 sites, on a lattice from r²SCAN in our DFT code, with one mean-value k-point, a cutoff of 410 eV, a finer grid for the density than usual and the PAW files F, Ge_GW, Sb_d_GW and Si_GW. The Ge that gets a hole has Ge_d_GW instead, whose d shell is in the valence, both with the hole and without, but not in the relaxation or the table of atoms. The start is the lowest state of this charge in an earlier search of many sites, shapes and spins, in r²SCAN and HSE06. Its relaxation is in the meta-GGA r²SCAN, as a closed shell. That state's bonds, charges and core levels are used to choose at most three atoms, within 5.5 Å of the defect. On that structure, r²SCAN, the screened hybrid HSE06 and the GGA PBEsol give each one's binding energy as the difference of two total energies (ΔSCF), without and with a whole core hole. Its electron leaves the cell, the valence electrons relax, and the atoms and the other core electrons are held. The hole has no spin, and there is no spin–orbit coupling. Such an energy holds a constant of the PAW file, so only its shift is given, from a reference in the same supercell. Our own code aligns each cell with the perfect one by its far atoms' core levels, and takes out the potential of a charged defect's images, as Kumagai and Oba's point charges (Phys. Rev. B 89, 195205) in the crystal's calculated static permittivity. Bader charges are from critic2, with the smooth valence density summed in the whole density's basins, so they can differ from all-electron ones. The warm-ups start from neutral atoms' density, which in a charged cell draws a harmless warning from VASP's mixer (BRMIX).", "definitions": "A positive shift is to a higher binding energy. It's that between two peaks of one sample, with one Fermi level, in the limit of few defects. A defect that moves the Fermi level also moves all the peaks together, which isn't counted. A charged defect's own potential is counted, with no screening by free carriers or by a nearby defect of the other sign. The initial-state part is from the Kohn–Sham core level in the ground state, and the screening part is the rest, which is negative where the electrons screen the hole better than at the reference. The final state is the one that an SCF with a closed shell reached, and there are no satellites, widths or intensities. Few atoms lie beside a dilute defect, so a shift doesn't show that its peak could be seen. A small v is a vacancy.", "lab_check": "This method missed its lab check, whose mark was a mean miss of 25%. On 36 shifts of a host's atom with one or two known bonds changed, r²SCAN's mean miss was 0.63 eV, or 56% of the measured shifts' mean size (59% in HSE06 and 52% in PBEsol). Of the 34 that were measured at 0.3 eV or more, it gave 33 the right sign and 1 almost no shift, but it gave the smaller shift of Si–H in silicon the wrong sign. All are lines of O, C, Si, Ge or As, so no metal's line was checked, and none was measured at a lone defect in a bulk crystal. They are of the same bond at a surface, at an interface or in a film, where its strain, screening and charge differ. Our shift was too large in 13 of the 14 where our defect was charged (mostly O–H), and too small in 15 of the 22 where it was neutral. On 6 shifts between two forms of a guest, mostly in heavily doped or implanted samples, r²SCAN's mean miss was 2.55 eV (89%), with every sign right. Most of that miss is from two shifts in SiO₂ between forms of opposite charge, which it made about 2.5 times too large.", "known_error": "In our tests in r²SCAN, a cell about twice as large moved 35 shifts at 16 charged defects by a mean 0.02 eV (1.5% of their mean size) and at most 0.08, and 12 shifts at 6 neutral ones by a mean 0.04 eV (6%) and at most 0.15, at a deep defect in silicon. A cutoff of 600 eV with harder PAW files for the light elements moved 20 shifts by a mean 0.01 eV (0.7%). Like atoms' core levels in the perfect cells differ by up to 0.04 eV, and mostly by under 0.01, so a shift of under 0.1 eV means little. Searching 61 defects again, with three times the random moves, found a lower state at 7 of their 183 stable charges (4%).", "notes": ["With one k-point, atoms that should be alike beside a deep defect in silicon can differ in their places and shifts, and the most shifted of them is the one given. This host's narrow gap probably gives it the same error."], "lines": [{"line": "Sb 3d", "atom": "Sb1", "which": "the defect's own Sb", "neighbours_in_r²SCAN": "1 F at 2.57 Å and 4 Ge at 2.59 to 2.64 Å", "against": "the line of Sb_Si(+1) in the same crystal", "shift_eV": {"r²SCAN": -0.36, "HSE06": -0.37, "PBEsol": -0.34}, "agreement_between_methods": "The three methods agree on the sign. They span 0.03 eV, or 8% of their mean size.", "parts_in_r²SCAN_eV": {"initial_state": -0.36, "screening": 0.0}, "alignment_and_images_included_in_r²SCAN_eV": -0.17, "reference_sites_in_r²SCAN": [{"neighbours": "4 Ge at 2.61 Å"}]}, {"line": "F 1s", "atom": "F2", "which": "the defect's own F", "neighbours_in_r²SCAN": "1 Si at 1.85 Å", "against": "the line of F_i(-1) in the same crystal", "shift_eV": {"r²SCAN": 0.37, "HSE06": 0.36, "PBEsol": 0.33}, "agreement_between_methods": "The three methods agree on the sign. They span 0.04 eV, or 11% of their mean size.", "parts_in_r²SCAN_eV": {"initial_state": 0.33, "screening": 0.04}, "alignment_and_images_included_in_r²SCAN_eV": 0.21, "reference_sites_in_r²SCAN": [{"neighbours": "1 Si at 1.85 Å", "Bader_charge_e": -0.93}]}, {"line": "Ge 2p", "atom": "Ge7", "which": "the Ge whose bonds the defect changes most, or one of several such, which is on or near a site of its own, 2.6 Å from the nearest part of the defect", "neighbours_in_r²SCAN": "3 Si at 2.39 to 2.41 Å, 1 Sb at 2.63 Å and 1 F at 3.06 Å", "against": "the line of Ge in the perfect crystal", "shift_eV": {"r²SCAN": 0.2, "HSE06": 0.21, "PBEsol": 0.18}, "agreement_between_methods": "The three methods agree on the sign. They span 0.03 eV, or 15% of their mean size.", "parts_in_r²SCAN_eV": {"initial_state": 0.24, "screening": -0.04}, "alignment_and_images_included_in_r²SCAN_eV": 0.04, "reference_sites_in_r²SCAN": [{"neighbours": "4 Si at 2.40 Å", "Bader_charge_e": -0.35}]}], "structure_in_r²SCAN": {"shape": "One Sb lies on a 4-fold site of Si, with 1 F at 2.57 Å and 4 Ge at 2.59 to 2.64 Å. One F lies between the sites, with 1 Si at 1.85 Å. Those two atoms are 2.57 Å apart.", "largest_force_eV_per_Å": 0.03, "triplet_above_the_closed_shell_at_this_structure_and_k_point_eV": 1.09, "nearest_and_most_shifted_atoms": {"columns": "atom, x, y and z (Å from the defect's middle), and initial-state shift (eV; F 1s, Ge 2p, Sb 3d and Si 2p) from its own site in the perfect crystal, or for one of the defect's own atoms from its reference. The initial-state shifts of Ge are rough here, with the d shell frozen, which has moved them by up to 0.6 eV, or more than their size", "rows": ["Sb1 0.635 0.792 -0.792 -0.36", "F2 -0.635 -0.791 0.792 +0.33", "Si3 0.391 -1.879 1.879 +0.28", "Si4 -2.234 0.745 2.081 -0.01", "Si5 -2.234 -2.081 -0.745 -0.01", "Ge6 2.094 2.304 -2.304 +0.18", "Ge7 -0.922 -0.743 -2.257 +0.28", "Ge8 -0.922 2.258 0.743 +0.28", "Ge9 2.162 -0.730 0.730 +0.07", "Ge10 -0.833 -0.610 3.515 -0.26", "Ge11 -0.833 -3.515 0.610 -0.26", "Ge12 -3.596 -0.629 0.628 -0.03", "Si13 3.391 3.586 -0.762 +0.09", "Si14 3.391 0.762 -3.586 +0.09", "Si15 0.562 3.594 -3.594 +0.09", "Si16 0.586 3.574 2.041 +0.06", "Ge17 1.867 -3.312 3.313 -0.31", "Ge18 -3.614 2.169 3.409 -0.12"]}, "references": {"F_i(-1)": "One F lies between the sites, with 1 Si at 1.85 Å.", "Sb_Si(+1)": "One Sb lies on a 4-fold site of Si, with 4 Ge at 2.61 Å."}, "primitive_cell_Å": ["2.7734 -2.7734 0.0000", "-2.7734 0.0000 -2.7734", "2.7734 2.7734 0.0000"], "supercell_matrix": [[3, 6, 3], [3, 0, 3], [3, 0, -3]], "nearest_image_Å": 16.6}, "run_times": ["r²SCAN relaxation in VASP, with core levels and a triplet's single point, 3 runs (216 to 217 atoms): 931 to 2,379 s each on 16 vCPUs (AMD EPYC).", "r²SCAN relaxation of the perfect cell in VASP, with core levels (216 atoms): 697 s on 16 vCPUs (AMD EPYC).", "r²SCAN single point in VASP, and its Bader charges in critic2, 4 runs (216 to 217 atoms): 859 to 4,342 s each on 16 vCPUs (AMD EPYC, Intel Xeon).", "r²SCAN single points without a core hole and with each, in VASP, from a semilocal warm-up, 5 runs (216 to 217 atoms): 925 to 2,527 s each on 16 vCPUs (AMD EPYC, Intel Xeon).", "HSE06 single point without a core hole, in VASP, from a semilocal warm-up, 6 runs (216 to 217 atoms): 1,631 to 5,709 s each on 16 vCPUs (AMD EPYC, Intel Xeon).", "HSE06 single point with a core hole, in VASP, from a semilocal warm-up, 6 runs (216 to 217 atoms): 1,538 to 3,026 s each on 16 vCPUs (AMD EPYC, Intel Xeon).", "PBEsol single points without a core hole and with each, in VASP, from a semilocal warm-up, 5 runs (216 to 217 atoms): 280 to 1,520 s each on 16 vCPUs (AMD EPYC, Intel Xeon).", "PBEsol single point without a core hole, in VASP, from a semilocal warm-up (216 atoms): 227 s on 16 vCPUs (Intel Xeon)."]}